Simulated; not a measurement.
{"formula": "MgC2", "space_group": "P4_2/mnm", "property": "electronic permittivity and Born charges", "method": {"name": "HSE06 perturbation theory, with the ions held, on the structure from r²SCAN", "program": "dft", "known_error": "In our tests of HSE06 on 19 crystals without moments, the electronic permittivity was typically 2% from the measured one, and at worst 35% too low."}, "notes": ["The indices and the reflectance, at normal incidence, hold well below the gap and above the vibrations, and the polarisability is by Clausius and Mossotti's relation. A single permittivity is a mean over directions, and the single index and the reflectance follow from the mean electronic permittivity. The principal indices are listed lowest first, and the birefringence is their spread.", "Tensors have x along a and y in the plane of a and b, and a Born tensor is that of the atom at its site's listed position, with a row for each direction of the field.", "The remaining notes are on the crystal's structure and ground state.", "The gap in r²SCAN is typically 20 to 30% too narrow, by our tests."], "caution": "Some of these results are doubtful; see the notes after them.", "values": {"electronic_permittivity": 3.83, "refractive_index": 1.96, "principal_refractive_indices": [1.857, 2.003, 2.003], "birefringence": 0.146, "reflectance_below_the_gap": 0.105, "electronic_polarisability_Å3_per_formula_unit": 4.43, "electronic_permittivity_tensor": [[4.01, 0, 0], [0, 4.01, 0], [0, 0, 3.45]], "born_charges_e": [{"site": "Mg", "mean": 2.15, "tensor": [[2.03, -0.08, 0], [-0.08, 2.03, 0], [0, 0, 2.4]]}, {"site": "C", "mean": -1.08, "tensor": [[-1.01, 0.15, 0], [0.15, -1.01, 0], [0, 0, -1.2]]}]}, "structure": {"cell": {"a": 3.936, "c": 4.935}, "sites": [["Mg", "2a", 0, 0, 0], ["C", "4f", 0.3882, 0.3882, 0]], "relaxed_in": "r²SCAN", "starting_structure": "a calculated one from the Materials Project"}, "ground_state": {"method": "r²SCAN", "program": "dft", "energy_above_hull_meV_per_atom": 310, "magnetic_order": "none"}, "notes_on_the_results": {"notes": ["The structure's stability wasn't tested in HSE06. In r²SCAN a vibration at Γ is imaginary, at 110i cm⁻¹."]}, "run_times": {"this_property": ["HSE06 single point (6 atoms, 36 k-points): 5 s on 16 vCPUs (AMD EPYC).", "HSE06 DFPT permittivity and Born charges with their ground state (6 atoms, 36 k-points, 144-point k-mesh for the field's response in a reduced basis, 384-point k-mesh for the sum of the electric susceptibility, 3×3×3 k-mesh for the exact exchange in that response): 1.9 min on 16 vCPUs (Intel Xeon).", "Together these used 32 vCPU-minutes."]}}